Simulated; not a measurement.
{"formula": "Hf3CoC", "space_group": "Cmcm", "property": "Bader charges", "method": {"name": "r²SCAN, with Bader's analysis of the density", "program": "our DFT code", "known_error": "In our tests on over 100 crystals, our DFT code's and VASP's mean charges of an element differed by 0.01 e in the median, and by about 0.3 e at most, in perchlorates, where our DFT code's match a calculation with all the electrons."}, "notes": ["Sites are numbered by element in the order of the structure's list, and are given only where an element's atoms differ by 0.05 e or more.", "A Bader charge is not an oxidation state: in a salt it's usually smaller, and in an alloy it also counts how the atoms share the space.", "Our own script averages the atoms' charges, and gives any maximum of the density on a bond between two like atoms of a non-metal or metalloid to those atoms.", "Electrons between the atoms, as in an electride, count as an atom's unless the density has a maximum there.", "The values leave out spin–orbit coupling.", "The remaining notes are on the crystal's structure and ground state.", "r²SCAN puts the magnetic metals Cr, Fe and Co too low in energy beside many of their compounds, so one that has been made can seem unstable, most of all where that element is among its competing phases.", "r²SCAN can give a metal moments that are too large, or that the real one lacks, and can choose the wrong order."], "values": {"mean_charges_e": {"Hf": 1.41, "Co": -2.0, "C": -2.23}, "charges_of_unlike_sites_e": {"Hf1": 1.32, "Hf2": 1.46}, "mean_basin_volumes_Å3": {"Hf": 14.8, "Co": 21.5, "C": 14.0}}, "structure": {"cell": {"a": 3.27, "b": 11.164, "c": 8.76}, "sites": [["Hf", "4c", 0, 0.0669, 0.25], ["Hf", "8f", 0, 0.3673, 0.0642], ["Co", "4c", 0, 0.7482, 0.25], ["C", "4a", 0, 0, 0]], "relaxed_in": "r²SCAN", "starting_structure": "a calculated one from the Open Quantum Materials Database"}, "ground_state": {"method": "r²SCAN", "program": "our DFT code", "energy_above_hull_meV_per_atom": 71, "magnetic_order": "antiferromagnetic"}, "run_times": {"this_property": ["Our DFT code, r²SCAN single point with Bader charges (20 atoms, 324 k-points, spin-polarised): 83 s on 16 vCPUs (AMD EPYC)."]}}